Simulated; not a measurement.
{"material": "amorphous As₁₃Ge₁₂Ga₁₀Te₆₅", "family": "selector and phase-change alloys", "design": {"base": "Te", "second": "Ge", "second_percent": 12, "third": "Ga", "third_percent": 10, "fourth": "As", "fourth_percent": 13}, "nominal_atomic_percent": {"As": 13.0, "Ga": 10.0, "Ge": 12.0, "Te": 65.0}, "method": "One cell of this glass, which learned potentials quenched from the melt and DFT then relaxed. One cell's values scatter about the glass's. The melts were cooled under a load, which was chosen to bring six trial glasses near their measured densities. So fast a quench leaves more disorder than a real glass has, and the composition may really crystallise or unmix. VASP then calculated the cells in r²SCAN+rVV10 at one k-point, without spin. A cell counts as relaxed if no force is over 0.15 eV/Å. A learned potential proposes how the ions follow a strain or a field, and directions in which it slides are pinned. That can leave one cell's modulus a fifth too high. The moduli are Voigt's averages, an upper bound. Neighbours are counted within 0.4 Å of the sum of their covalent radii but not across four-membered rings, and their means are over the atoms. The mean bond length averages each kind of bond's median. The formation energy is from the elements' crystals and molecules, whose runs had their own cutoff and k-meshes, with no correction. The electrons' responses are plain r²SCAN's. The spectrum is of independent electrons on a finer mesh, with the empty bands raised by HSE06's shift. Tauc's line is fitted where α is 100,000 to 400,000 per cm. The index is at 1550 nm, from that spectrum alone. The index leaves out the defects' absorption, below the Tauc gap or under 0.25 eV in r²SCAN. A nearly gapless cell's index can be a fifth from the others'.", "check_against_measurements": {"summary": "Against measurements on chalcogenide films and glasses, this method's mean error, and its root-mean-square error in a change, were: density 3% low and 4% (32 cases, and 1 with no value); Young's modulus 14% low and 20% (32 cases); index 7% high and 11% (18 cases); dielectric constant κ 4% high and 24% (8 cases, and 2 with no value); Tauc gap 22% low and 29% (27 cases). Over amorphous materials of all sorts, they were 1% high and 2% for 50 bond lengths, and 1% high and 13% for 53 coordination numbers. Between like materials the Tauc gap did no better than predicting no change. There were too few cases to judge dielectric constant κ. No formation energy or thermal conductivity was compared.", "properties": {"density": {"bar": "met", "least_change_taken_as_resolved": "10%"}, "Young's modulus": {"bar": "missed, with an error in a change of 20%, against a bar of 13% and 44% for predicting no change", "least_change_taken_as_resolved": "22%"}, "refractive index": {"bar": "missed, with an error in a change of 11%, against a bar of 3.5% and 22% for predicting no change", "least_change_taken_as_resolved": "13%"}, "mean bond length": {"bar": "missed, with an error in a change of 2.7% among films, against a bar of 2% and 22% for predicting no change", "least_change_taken_as_resolved": "4%"}, "mean coordination number": {"bar": "missed, with an error in a change of 13% (15% among films), against a bar of 10% and 69% for predicting no change", "least_change_taken_as_resolved": "17%"}}, "failed": {"Tauc gap, between like materials": "an error in a change of 29%, against a bar of 9% and 24% for predicting no change"}}, "atoms_in_the_cell": {"As": 14, "Ga": 10, "Ge": 12, "Te": 66}, "density_g_per_cm3": 5.411, "youngs_modulus_gpa": 24.092, "mean_coordination": 2.725, "mean_bond_length_angstrom": 2.66, "formation_energy_ev_per_atom": -0.015, "bulk_modulus_gpa": 20.683, "shear_modulus_gpa": 9.225, "failures": [], "structure_from_the_learned_potential": {"cubic_cell_side_angstrom": 15.029, "positions_angstrom": {"As": [[12.855, 3.043, 8.063], [1.725, 14.787, 3.216], [11.552, 12.964, 10.021], [1.043, 0.44, 13.598], [11.552, 11.577, 12.114], [6.186, 6.873, 7.128], [12.646, 1.331, 13.203], [14.136, 14.613, 12.292], [6.024, 13.046, 9.259], [7.212, 6.474, 14.334], [0.647, 0.344, 6.784], [10.756, 14.055, 3.642], [10.487, 12.361, 1.82], [10.282, 8.447, 13.814]], "Ga": [[5.894, 2.734, 7.018], [5.156, 9.534, 1.796], [14.288, 8.161, 12.658], [3.712, 2.862, 3.563], [14.374, 6.96, 4.19], [10.475, 2.816, 0.717], [8.275, 11.639, 11.589], [9.063, 9.022, 0.893], [5.764, 6.495, 2.46], [6.003, 3.005, 10.879]], "Ge": [[4.966, 0.534, 12.89], [12.028, 6.679, 7.344], [11.55, 4.144, 4.33], [13.473, 0.638, 5.708], [8.029, 12.554, 1.887], [3.302, 10.119, 7.784], [0.351, 8.233, 8.198], [6.569, 4.08, 14.753], [2.331, 9.409, 4.362], [2.713, 8.218, 11.081], [5.727, 5.758, 9.265], [4.515, 12.913, 6.225]], "Te": [[6.754, 0.522, 10.917], [13.723, 12.267, 13.386], [13.471, 11.881, 8.538], [2.839, 7.681, 7.035], [7.603, 14.893, 0.869], [14.756, 5.553, 12.297], [9.71, 13.135, 13.182], [7.863, 4.719, 10.298], [11.837, 6.55, 9.968], [9.583, 2.928, 3.184], [5.964, 3.851, 2.364], [0.14, 13.443, 1.623], [8.45, 7.731, 8.117], [14.566, 9.601, 3.837], [4.491, 1.174, 5.407], [4.586, 3.281, 13.197], [1.296, 6.283, 9.955], [11.977, 3.283, 10.523], [7.429, 14.335, 5.824], [1.986, 11.588, 6.068], [9.098, 8.872, 5.604], [2.704, 0.372, 11.55], [14.473, 6.034, 6.688], [9.971, 13.142, 6.001], [6.959, 11.848, 4.091], [7.921, 1.365, 7.906], [10.666, 0.949, 11.471], [13.14, 8.985, 10.429], [1.928, 13.178, 14.51], [10.332, 4.895, 6.576], [5.156, 7.359, 11.264], [14.838, 14.261, 9.009], [1.648, 9.072, 13.295], [8.37, 6.599, 1.683], [3.69, 13.958, 8.608], [4.204, 3.606, 8.942], [5.685, 11.966, 11.615], [11.813, 0.572, 0.527], [5.626, 8.45, 4.155], [8.538, 2.641, 13.896], [4.423, 7.402, 0.395], [2.975, 11.045, 2.063], [7.059, 10.663, 0.258], [8.807, 9.061, 11.775], [13.21, 13.431, 4.348], [12.03, 4.672, 14.72], [13.807, 2.796, 4.313], [0.464, 2.372, 8.415], [11.564, 0.849, 7.413], [9.366, 11.845, 9.138], [0.945, 5.34, 0.014], [4.917, 14.28, 0.197], [4.107, 13.415, 3.197], [11.68, 9.155, 6.558], [12.905, 8.808, 14.783], [0.476, 8.9, 1.259], [5.819, 10.747, 7.585], [9.698, 5.901, 13.258], [2.296, 1.78, 1.696], [2.538, 4.576, 5.092], [10.628, 9.928, 2.787], [1.652, 6.254, 3.054], [12.167, 6.312, 3.037], [14.369, 3.219, 0.583], [6.823, 4.788, 5.686], [2.224, 10.556, 10.07]]}}, "structure_relaxed_by_dft": {"cubic_cell_side_angstrom": 15.019, "positions_angstrom": {"As": [[12.904, 3.119, 8.076], [1.506, 14.842, 3.29], [11.545, 12.975, 9.989], [1.178, 0.342, 13.412], [11.573, 11.538, 12.036], [6.192, 6.949, 7.11], [12.653, 1.333, 13.122], [14.131, 14.554, 12.223], [6.186, 13.178, 9.126], [6.849, 6.498, 14.542], [0.708, 0.308, 6.789], [10.774, 14.056, 3.615], [10.521, 12.285, 1.839], [10.262, 8.478, 13.731]], "Ga": [[5.787, 2.787, 6.827], [5.293, 9.471, 1.866], [14.305, 8.214, 12.641], [3.545, 2.947, 3.382], [14.39, 7.005, 4.245], [10.354, 2.854, 0.785], [8.33, 11.522, 11.539], [9.116, 8.879, 0.913], [5.975, 6.181, 3.178], [5.88, 2.978, 10.939]], "Ge": [[5.198, 14.521, 12.505], [12.071, 6.728, 7.378], [11.567, 4.104, 4.395], [13.543, 0.675, 5.683], [8.051, 12.487, 1.848], [3.341, 10.12, 7.871], [0.308, 8.415, 8.257], [6.346, 4.052, 14.668], [2.314, 9.401, 4.406], [2.71, 8.242, 11.097], [5.745, 5.745, 9.22], [4.528, 12.644, 6.085]], "Te": [[6.896, 0.557, 10.729], [13.75, 12.22, 13.334], [13.569, 11.886, 8.701], [2.86, 7.663, 7.168], [7.688, 14.825, 0.77], [14.673, 5.574, 12.24], [9.69, 12.999, 13.196], [7.814, 4.681, 10.346], [11.822, 6.545, 9.995], [9.547, 2.921, 3.3], [5.903, 3.527, 2.209], [0.095, 13.346, 1.66], [8.428, 7.798, 8.144], [14.543, 9.667, 3.877], [4.36, 1.251, 5.218], [4.418, 3.33, 13.081], [1.325, 6.365, 9.846], [11.782, 3.339, 10.461], [7.461, 14.406, 5.815], [1.943, 11.553, 6.122], [9.124, 8.904, 5.579], [2.791, 14.807, 11.363], [14.525, 6.074, 6.735], [9.967, 13.204, 5.971], [6.813, 11.989, 4.05], [7.93, 1.627, 7.72], [10.633, 0.963, 11.495], [13.163, 9.027, 10.391], [1.9, 13.146, 14.558], [10.434, 4.852, 6.65], [5.188, 7.465, 11.146], [14.789, 14.404, 9.07], [1.704, 8.959, 13.372], [8.352, 6.447, 1.704], [3.937, 14.168, 8.281], [4.189, 3.624, 8.863], [5.668, 12.012, 11.499], [11.815, 0.668, 0.512], [5.886, 8.66, 4.264], [8.462, 2.697, 13.913], [4.548, 7.137, 0.766], [3.076, 10.977, 2.132], [7.107, 10.568, 0.238], [8.286, 8.922, 12.055], [13.19, 13.411, 4.426], [11.866, 5.02, 0.162], [13.863, 2.837, 4.253], [0.542, 2.392, 8.344], [11.62, 0.945, 7.386], [9.442, 11.593, 9.143], [0.894, 5.402, 14.772], [4.997, 14.413, 0.135], [3.943, 13.538, 3.27], [11.686, 9.209, 6.63], [12.878, 8.912, 14.753], [0.329, 8.897, 1.292], [5.887, 10.659, 7.778], [9.899, 5.882, 13.242], [2.013, 1.78, 1.593], [2.717, 4.823, 4.957], [10.61, 9.876, 2.877], [1.602, 6.38, 2.935], [12.057, 6.403, 3.247], [14.274, 3.28, 0.432], [6.926, 4.905, 5.602], [2.09, 10.552, 10.081]]}}, "run_times": ["melt and quench on a learned NEP in LAMMPS, and an anneal on PET-MAD-S 1.6, 6 runs (98 to 102 atoms): 662 to 823 s each on 4 vCPUs (Intel Xeon).", "r²SCAN+rVV10 relaxation in VASP, 6 runs (98 to 102 atoms): 875 to 1,928 s each on 16 vCPUs (AMD EPYC, Intel Xeon).", "r²SCAN response to a field in VASP, 2 runs (98 to 102 atoms): 2,224 to 3,153 s each on 16 vCPUs (AMD EPYC, Intel Xeon).", "r²SCAN+rVV10 force constants in VASP (98 atoms): 675 s on 16 vCPUs (Intel Xeon).", "r²SCAN+rVV10 elastic constants in VASP, 6 runs (98 to 102 atoms): 753 to 2,845 s each on 16 vCPUs (AMD EPYC).", "HSE06 levels in VASP, 4 runs (98 to 102 atoms): 171 to 313 s each on 16 vCPUs (AMD EPYC, Intel Xeon).", "r²SCAN optical spectrum in VASP, 4 runs (98 to 102 atoms): 541 to 770 s each on 16 vCPUs (AMD EPYC, Intel Xeon).", "r²SCAN response to a field in VASP, with no result, 2 runs: 56 to 137 s each on 16 vCPUs (AMD EPYC, Intel Xeon)."]}